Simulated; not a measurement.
{"formula": "KCoPO4·H2O", "space_group": "Pc", "property": "spontaneous polarisation and its reversal", "method": {"name": "r²SCAN+U (U = 2.3 eV on Co), with a search for a non-polar structure from which the Berry phase could be followed, at 0 K", "program": "The DFT code, with our own scripts for that search", "known_error": "The error of these figures isn't known, since our tests against measurement counted no such run."}, "notes": ["References were sought only in the cell of the crystal's magnetic order. An antipolar order that needs a larger cell wasn't tried, and could lie far lower, even below the crystal.", "The remaining notes are on the crystal's structure and ground state.", "In our tests on oxides, the gap in r²SCAN with a U missed measured ones by 0.5 eV on average, and was about as often too wide as too narrow.", "r²SCAN+U can choose the wrong magnetic order, or give one to a crystal that really has none."], "caution": "Some of these results are doubtful; see the notes after them.", "values": {"spontaneous_polarisation_μC_per_cm2": null, "switching_barrier_upper_bound_meV_per_atom": null, "polar_well_depth_upper_bound_meV_per_atom": null, "ideal_switching_field_upper_bound_MV_per_cm": null}, "structure": {"cell": {"a": 4.786, "b": 8.251, "c": 7.184, "beta": 128.95}, "sites": [["K", "2a", 0, 0.0443, 0], ["Co", "2a", 0.1202, 0.4853, 0.9952], ["H", "2a", 0.476, 0.3097, 0.8903], ["H", "2a", 0.6522, 0.2933, 0.1632], ["P", "2a", 0.5607, 0.2859, 0.5001], ["O", "2a", 0.215, 0.377, 0.2862], ["O", "2a", 0.4248, 0.2868, 1], ["O", "2a", 0.4915, 0.1062, 0.4958], ["O", "2a", 0.6452, 0.3695, 0.7266], ["O", "2a", 0.8676, 0.3127, 0.4892]], "relaxed_in": "r²SCAN+U (U = 2.3 eV on Co)", "starting_structure": "a calculated one from the Materials Project"}, "ground_state": {"method": "r²SCAN+U", "program": "dft", "energy_above_hull_meV_per_atom": 1, "magnetic_order": "antiferromagnetic"}, "notes_on_the_results": {"notes": ["Those differ slightly, which adds to the error of any difference between the runs, and can by itself fail a check.", "No polarisation or barrier is given. The reference is a non-polar structure halfway to the reversed crystal, but a point on the way to it couldn't be calculated. Each atom is taken straight to a nearby place of its kind in the reversed copy, so routes on which a group turns far, and most on which layers slide, aren't tried.", "Relaxed with its symmetry held, the reference has space group P2/c, and came out 158 meV per atom above the crystal.", "With its own axes and origin, it has a = 4.706 Å, b = 8.768 Å, c = 6.756 Å and beta = 128.44°, with K at 2e (0, 0.0423, 0.25), Co at 2e (0, 0.452, 0.25), H at 4g (0.3374, 0.3085, 0.022), P at 2f (0.5, 0.7159, 0.25), O at 2f (0.5, 0.8896, 0.25), O at 4g (0.1288, 0.3696, 0.6055) and O at 4g (0.4331, 0.3006, 0.449).", "Another reference, in space group P2/c, lies 159 meV per atom above the crystal. It gives no polarisation, since a point on the way to it couldn't be calculated.", "Another reference, in space group Pmmn, lies 314 meV per atom above the crystal. It gives no polarisation, since a point on the way to it couldn't be calculated.", "The lowest reference did relax, but we give no depth for the polar well where a calculation on its route failed or is in doubt.", "With a U this crystal's electrons have several states, which weren't searched again in the reference. That could therefore lie lower, so its energy, the well's depth and the field aren't given as values. Where a reference slides back into the crystal, it is relaxed again from a symmetric filling of the orbitals, which can leave it tens of meV per atom too high.", "The remaining notes are on the crystal's structure and ground state.", "The crystal's relaxation began in space group Pm with 20 atoms in the primitive cell, and didn't keep that symmetry."]}, "run_times": {"this_property": ["r²SCAN+U relaxation, 6 runs (40 atoms, 24 k-points, spin-polarised): from 23 s (2 steps) to 92 s (15 steps) on 16 vCPUs (AMD EPYC), summing to 5.0 min.", "r²SCAN+U single point, 3 runs (40 atoms, spin-polarised): from 59 s (90 k-points) to 62 s (96 k-points) on 16 vCPUs (AMD EPYC), summing to 3.0 min.", "r²SCAN+U single point with band energies, 6 runs (40 atoms, spin-polarised): from 75 s (90 k-points, bands at 35 k-points) to 2.1 min (96 k-points, bands at 66 k-points) on 16 vCPUs (AMD EPYC), summing to 9.8 min.", "r²SCAN+U single point with Berry-phase polarisation, 10 runs (40 atoms, 4×4×4 k-mesh, spin-polarised): 4.3 to 9.4 min each on 16 vCPUs (AMD EPYC), summing to 70 min.", "r²SCAN+U single point with Berry-phase polarisation, with its SCF unconverged, 9 runs (40 atoms, 4×4×4 k-mesh, spin-polarised): 3.7 to 8.8 min each on 16 vCPUs (AMD EPYC), summing to 52 min.", "r²SCAN+U single point with Berry-phase polarisation, 2 runs (40 atoms, 4×4×4 k-mesh, spin-polarised): 37 to 55 s each on 16 vCPUs (AMD EPYC).", "Together these used 38 vCPU-hours."]}}